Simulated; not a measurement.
{"formula": "CsAgNpS3", "space_group": "Cmcm", "property": "a calculation that gave no result", "of": {"calculation": "a swap", "settings": {"elements": "metals"}}, "method": {"name": "a swap, for the crystal as relaxed in r²SCAN+rVV10", "program": "dft"}, "notes": ["The remaining notes are on the crystal's structure and ground state.", "A partly filled 5f shell has several states in r²SCAN, and a calculation can end in one that is up to 0.1 eV per atom above the lowest, with another gap and another ranking of the magnetic orders.", "The ground state's moments on neptunium are the spins alone, without the orbital moments that spin–orbit coupling brings. The real moments on neptunium, and their order, may be quite different, or they may vanish.", "r²SCAN puts the filled 5f levels of neptunium too high and the empty ones too low, so the real gap may be much wider than r²SCAN's.", "r²SCAN+rVV10 can choose the wrong magnetic order, or give one to a crystal that really has none."], "caution": "The crystal's structure or ground state is in some doubt; see the notes after the results.", "structure": {"cell": {"a": 4.102, "b": 15.105, "c": 10.474}, "sites": [["Cs", "4c", 0, 0.2589, 0.25], ["Ag", "4c", 0, 0.5447, 0.25], ["Np", "4a", 0, 0, 0], ["S", "4c", 0, 0.9456, 0.25], ["S", "8f", 0, 0.383, 0.5382]], "relaxed_in": "r²SCAN+rVV10", "starting_structure": "a measured one from the Crystallography Open Database"}, "ground_state": {"method": "r²SCAN+rVV10", "program": "dft", "energy_above_hull_meV_per_atom": 0, "magnetic_order": "ferromagnetic", "kind_of_order_is_decided_in_this_method": false}, "notes_on_the_results": {"notes": ["The calculation didn't finish.", "The remaining notes are on the crystal's structure and ground state.", "The magnetic order is undecided, since the lowest states are too close to rank with confidence."]}, "run_times": {"this_calculation": ["The learned potential PET-OMat, relaxations of a supercell with an antisite pair (60 atoms, 5 defect positions): 49 s on 16 vCPUs (AMD EPYC).", "r²SCAN+rVV10 relaxation in a fixed cell, with its SCF unconverged, 2 runs (60 atoms, 8 k-points, spin-polarised): 18 to 28 min each on 16 vCPUs.", "r²SCAN+rVV10 relaxation in a fixed cell, unfinished, 2 runs (60 atoms, 8 k-points, spin-polarised): 5.0 h each on 32 vCPUs (Intel Xeon).", "r²SCAN+rVV10 relaxation in a fixed cell (60 atoms, 8 k-points, spin-polarised, 24 steps): 74 min on 16 vCPUs (AMD EPYC).", "r²SCAN+rVV10 single point, 3 runs (spin-polarised): from 2.2 min (12 atoms, 120 k-points) to 14 min (60 atoms, 8 k-points) on 16 vCPUs, summing to 25 min.", "r²SCAN+rVV10 single point (12 atoms, 40 k-points, spin-polarised): 7.9 min on 4 vCPUs (Intel Xeon).", "Together these used 360 vCPU-hours."]}}